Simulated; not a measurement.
{"formula": "C4H4AgN3O2", "space_group": "Pca2_1", "property": "relaxed structure and formation energy", "method": {"name": "r²SCAN+rVV10", "program": "dft", "known_error": "On molecular and organic crystals with hydrogen in our tests, none with a Hubbard U, it put 14 formation energies 0.1 eV per atom below their measured enthalpies, and made volumes 5% too small, on average. Its competing phases and elements may have used any of our builds. Put on one zero, their energies agreed within 0.13 meV per atom in nine of ten, but about one magnetic run in fifty ended in another state."}, "notes": ["The hull is built from a list of measured and predicted phases of these elements, in the same method. Most of those were relaxed by a learned potential and then loosely by DFT, which in a few left the potential's cell as it was.", "In our tests the cohesive energies of 22 transition metals missed by 0.4 eV per atom on average, and a compound carries its elements' errors in proportion.", "The formation energy leaves out zero-point energy, which matters with so much hydrogen.", "An organic compound can lie far above the hull and still keep, since its bonds change only over high barriers.", "The groups are judged by their atoms' distances, and leave out bonds to metals.", "A label such as C1 counts that element's sites, in the structure's order.", "The formation energy is relative to fcc Ag, graphite, O₂ molecules, N₂ molecules and H₂ molecules.", "r²SCAN+rVV10 puts Cu's and Ag's filled d levels too high, so such a compound's gap is typically 0.6 to 1.1 eV too narrow, and can close."], "structure": {"cell": {"a": 6.898, "b": 6.392, "c": 12.78}, "sites": [["Ag", "4a", 0.1329, 0.0856, 0], ["C", "4a", 0.1117, 0.5801, 0.0016], ["C", "4a", 0.1126, 0.8417, 0.3128], ["C", "4a", 0.2267, 0.4791, 0.1472], ["C", "4a", 0.2286, 0.8323, 0.7281], ["O", "4a", 0.0007, 0.6901, 0.3208], ["O", "4a", 0.1138, 0.0047, 0.3685], ["N", "4a", 0.1492, 0.7543, 0.0532], ["N", "4a", 0.1572, 0.4063, 0.0569], ["N", "4a", 0.2248, 0.6873, 0.1454], ["H", "4a", 0.0495, 0.5758, 0.9243], ["H", "4a", 0.0926, 0.7856, 0.7652], ["H", "4a", 0.2068, 0.9857, 0.6925], ["H", "4a", 0.2167, 0.39, 0.7125]], "relaxed_in": "r²SCAN+rVV10", "before_relaxation": {"source": "a measured one from the Crystallography Open Database", "space_group": "Pca2_1", "cell": {"a": 7.441, "b": 6.388, "c": 12.68}, "sites": [["Ag", "4a", 0.1322, 0.0854, 0], ["C", "4a", 0.1066, 0.5782, 0.013], ["C", "4a", 0.1127, 0.8447, 0.3201], ["C", "4a", 0.2294, 0.4807, 0.1543], ["C", "4a", 0.2361, 0.8313, 0.7386], ["O", "4a", 0.0031, 0.6989, 0.3233], ["O", "4a", 0.1154, 0.0032, 0.3787], ["N", "4a", 0.1426, 0.7527, 0.0644], ["N", "4a", 0.1582, 0.4037, 0.0657], ["N", "4a", 0.2231, 0.6859, 0.1546], ["H", "4a", 0.0513, 0.5752, 0.9473], ["H", "4a", 0.1263, 0.7876, 0.7734], ["H", "4a", 0.2156, 0.969, 0.7087], ["H", "4a", 0.223, 0.3998, 0.7084]]}}, "values": {"formation_energy_eV_per_atom": -0.244, "energy_above_hull_meV_per_atom": 250, "cohesive_energy_eV_per_atom": 4.78, "band_gap_eV": 3.88, "gap_is_direct": false, "least_direct_gap_eV": 3.9, "density_g_per_cm3": 2.76, "volume_Å3_per_atom": 10.06, "magnetic_order": "none", "covalent_groups_of_non_metals_per_formula_unit": {"C4H4N3O2": 1}, "dimensions_of_bonding": 3, "is_polar": true, "nearest_neighbours_Å": {"C–H": 1.08, "C–O": 1.24, "C–N": 1.32, "Ag–N": 2.18}, "neighbours": {"Ag": "2 N at 2.18 and 2.23 Å (142° apart) and 3 O (1 at 2.46, 1 at 2.48 and 1 at 2.85 Å)", "C1 and C3": "1 H at 1.08 Å and 2 N at 1.32 to 1.35 Å (N–C–N 109 to 113°)", "C2": "2 O at 1.24 and 1.26 Å (127° apart) and 1 C at 1.54 Å", "C4": "2 H at 1.09 Å (108° apart), 1 N at 1.44 Å and 1 C at 1.54 Å (N–C–C 112°)", "O1": "1 C at 1.24 Å and 1 Ag at 2.85 Å (C–O–Ag 83°)", "O2": "1 C at 1.26 Å and 2 Ag at 2.46 and 2.48 Å", "N1": "1 C at 1.32 Å, 1 N at 1.36 Å (C–N–N 104°) and 1 Ag at 2.23 Å", "N2": "2 C at 1.33 and 1.35 Å (104° apart) and 1 Ag at 2.18 Å", "N3": "2 C at 1.33 and 1.44 Å and 1 N at 1.36 Å", "H1, H2, H3 and H4": "1 C at 1.08 to 1.09 Å"}, "shortest_distances_of_other_pairs_Å": {"Ag–C": 2.97, "Ag–Ag": 3.62}, "lowest_mixture_of_other_formulas": [{"formula": "NH4HCO3", "space_group": "Pccn", "share_of_atoms": 0.357, "formation_energy_eV_per_atom": -0.965, "structure_is_from": "the Materials Project"}, {"formula": "C", "share_of_atoms": 0.232}, {"formula": "NH4CH2O2N", "space_group": "Ibam", "share_of_atoms": 0.196, "formation_energy_eV_per_atom": -0.731, "structure_is_from": "the Materials Project"}, {"formula": "N2", "space_group": "P4_2/mnm", "share_of_atoms": 0.143, "formation_energy_eV_per_atom": -0.047, "structure_is_from": "the Materials Project"}, {"formula": "Ag", "share_of_atoms": 0.071}], "energy_above_that_mixture_meV_per_atom": 250}, "measured": ["Measured at 294 K: a = 7.441 Å, b = 6.388 Å and c = 12.680 Å (Hu et al., CrystEngComm, 2008; COD 7201960). The relaxed volume is 6.5% smaller. In the measured cell, the relaxed fractional coordinates put every atom but H within 0.10 Å of its measured place, and every H within 0.26 Å. A measured place of H is often rough, above all where it was found with X-rays, which hardly see H and put it too near the atom that it is bonded to.", "Measured: volume 10.76 Å³/atom (294 K, diffraction)."], "notes_on_the_results": {"notes": ["DFT reaches this structure both by itself and after a learned potential has taken the relaxation's first steps. No distortion of lower symmetry was looked for, except any that an order of spins or orbitals brings, so the crystal may be unstable against one.", "Its volume ends 7% smaller and its cell's a ends 7% shorter than in the measured structure from which it began.", "Through its 3 O and 2 N, Ag shares corners with 2 Ag (Ag–O–Ag 94°). That count leaves out C.", "Learned potentials relaxed some other structures of this formula and put them higher, and DFT didn't calculate them. The nearest is in space group C2/c, and is estimated to lie about 205 meV per atom higher.", "The relaxed crystal is itself among the listed phases, and the Materials Project or the COD lists a sample in its space group.", "No moments survive from a start with parallel spins.", "The band gap is indirect, from the zone-boundary point k = (0, 0.5, 0) to Γ. The least direct gap lies at the zone-boundary point k = (0, 0.5, 0). Here k is in the reciprocal axes of the conventional cell."]}, "run_times": {"relaxation_and_ground_state": ["The learned potential PET-MAD, first guess at the structure, which DFT may not use (56 atoms): 29 s on 4 vCPUs (AMD EPYC).", "r²SCAN+rVV10 single point, 3 runs (56 atoms): from 20 s (64 k-points) to 26 s (18 k-points, spin-polarised) on 16 vCPUs (AMD EPYC), summing to 68 s.", "r²SCAN+rVV10 relaxation, 4 runs (56 atoms): from 12 s (18 k-points, 2 steps) to 51 s (18 k-points, 14 steps) on 16 vCPUs (AMD EPYC), summing to 1.8 min.", "r²SCAN+rVV10 single point with band energies, 3 runs (56 atoms, 18 k-points): from 17 s (bands at 16 k-points) to 30 s (bands at 48 k-points) on 16 vCPUs (AMD EPYC), summing to 65 s.", "Together these used 66 vCPU-minutes."]}}